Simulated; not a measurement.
{"formula": "La3Ni7Au2", "space_group": "R-3m", "property": "plasma frequency and Fermi velocity", "method": {"name": "r²SCAN", "program": "The DFT code and BoltzTraP2 26.3.1", "known_error": "In our tests on 28 metals, its plasma frequencies missed the measured ones by 13% in the median and were mostly too high, most of all in the magnets Fe and FeSn, at 1.7 and 2.6 times the measured."}, "notes": ["BoltzTraP2 interpolated the bands from 290 irreducible k-points. The sums over the Fermi surface are at 300 K, without spin–orbit coupling. The plasma frequency is Drude's, unscreened. All electrons are taken to have one mean free path λ, which isn't calculated. Correlations that make electrons heavier are left out."], "values": {"plasma_frequency_eV": 2.41, "rms_fermi_velocity_1e5_m_per_s": 2.41, "resistivity_times_mean_free_path_1e-16_ohm_m2": 22.5, "lowest_plasma_frequency_eV": 1.98, "highest_plasma_frequency_eV": 3.09, "resistivity_times_mean_free_path_along_best_axis_1e-16_ohm_m2": 14.6, "resistivity_times_mean_free_path_along_worst_axis_1e-16_ohm_m2": 30.7}, "structure": {"cell": {"a": 5.213, "c": 25.259}, "sites": [["La", "3a", 0, 0, 0], ["La", "6c", 0, 0, 0.1391], ["Ni", "3b", 0, 0, 0.5], ["Ni", "18h", 0.1653, 0.8347, 0.4197], ["Au", "6c", 0, 0, 0.3327]], "relaxed_in": "r²SCAN", "starting_structure": "a calculated one from the Alexandria database"}, "ground_state": {"method": "r²SCAN", "program": "dft", "energy_above_hull_meV_per_atom": 111, "magnetic_order": "none"}, "notes_on_the_results": {"notes": ["The plasma frequency is 1.98 eV in the ab plane and 3.09 along c, with a root mean square of 2.41. On their own k-mesh, these sums have 0.63 states per eV and atom at the Fermi level.", "The resistivity times λ is 30.7 × 10⁻¹⁶ Ω m² in the ab plane and 14.6 along c, with a harmonic mean of 22.5."]}, "run_times": {"this_property": ["r²SCAN single point with band energies (12 atoms, 256 k-points, bands at 48 k-points): 61 s on 4 vCPUs (Intel Xeon).", "r²SCAN single point with band energies, 4 runs (12 atoms, 256 k-points): from 15 s (bands at 132 k-points) to 79 s (bands at 320 k-points) on 16 vCPUs (Intel Xeon), summing to 2.6 min.", "BoltzTraP2, band interpolation and Boltzmann transport, 3 runs (12 atoms): from 2 s (10 bands, 48 irreducible k-points) to 3 s (11 bands, 290 irreducible k-points) on 4 vCPUs (AMD EPYC), summing to 8 s.", "Together these used 46 vCPU-minutes."]}}